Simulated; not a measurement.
{"formula": "Ca2Ga2O5", "space_group": "Ima2", "property": "dielectric response", "method": {"name": "r²SCAN perturbation theory, at 0 K", "program": "dft", "known_error": "In our tests against measurements, in r²SCAN, electronic permittivities of main-group and closed-shell compounds were typically 4% too high (65 crystals), and static ones under 20 were 4% off (85, mostly measured at room temperature)."}, "notes": ["The indices and the reflectance, at normal incidence, hold well below the gap and above the vibrations, and the polarisability is by Clausius and Mossotti's relation. A single permittivity is a mean over directions, and the single index and the reflectance follow from the mean electronic permittivity. The principal indices are listed lowest first, and the birefringence is their spread.", "Tensors have x along a and y in the plane of a and b, and a Born tensor is that of the atom at its site's listed position, with a row for each direction of the field. An element's sites are numbered in the structure's order.", "The listed frequencies are harmonic, at Γ and transverse, with each degenerate set given once. Stability away from Γ wasn't calculated.", "The static permittivity is for a cell that keeps its shape, so it leaves out any part from a piezoelectric strain.", "The remaining notes are on the crystal's structure and ground state.", "The gap in r²SCAN is typically 20 to 30% too narrow, by our tests."], "values": {"static_permittivity": 13.5, "electronic_permittivity": 3.62, "ionic_permittivity": 9.9, "refractive_index": 1.9, "principal_refractive_indices": [1.892, 1.896, 1.918], "birefringence": 0.026, "reflectance_below_the_gap": 0.097, "electronic_polarisability_Å3_per_formula_unit": 12.1, "static_permittivity_tensor": [[12.5, 0, 0], [0, 11.0, 0], [0, 0, 17.0]], "electronic_permittivity_tensor": [[3.68, 0, 0], [0, 3.6, 0], [0, 0, 3.58]], "born_charges_e": [{"site": "Ca", "mean": 2.39, "tensor": [[2.3, 0.06, -0.04], [-0.05, 2.51, 0], [-0.08, 0.05, 2.37]]}, {"site": "Ga1", "mean": 3.31, "tensor": [[3.23, 0.27, 0], [-0.19, 3.41, 0], [0, 0, 3.28]]}, {"site": "Ga2", "mean": 2.72, "tensor": [[3.05, 0, 0], [0, 2.45, 0.11], [0, -0.19, 2.66]]}, {"site": "O1", "mean": -2.1, "tensor": [[-2.0, 0, 0], [0, -1.95, -0.39], [0, -0.4, -2.34]]}, {"site": "O2", "mean": -2.24, "tensor": [[-1.76, 0.01, 0], [0.02, -2.54, -0.34], [0.01, -0.42, -2.41]]}, {"site": "O3", "mean": -2.12, "tensor": [[-2.68, 0.27, -0.12], [0.32, -1.92, 0.05], [-0.11, 0, -1.76]]}], "infrared_active_frequencies_cm-1": [113, 128, 148, 158, 164, 164, 175, 178, 185, 198, 200, 211, 222, 255, 261, 262, 269, 289, 296, 304, 314, 323, 325, 343, 353, 377, 378, 392, 405, 416, 463, 473, 598, 603, 607, 646, 683, 706, 718], "permittivity_that_each_adds": [0.01, 0.92, 0.0, 0.24, 0.16, 0.01, 0.12, 0.01, 0.01, 1.79, 0.08, 0.0, 0.36, 0.41, 0.08, 0.48, 0.01, 0.03, 0.01, 0.94, 0.77, 0.1, 1.42, 0.63, 0.1, 0.2, 0.12, 0.09, 0.03, 0.11, 0.07, 0.0, 0.01, 0.21, 0.18, 0.05, 0.16, 0.0, 0.0], "other_optical_frequencies_cm-1": [157, 184, 192, 222, 247, 297, 322, 377, 407, 493, 626, 755], "highest_polar_longitudinal_frequency_cm-1": 757}, "structure": {"cell": {"a": 14.581, "b": 5.57, "c": 5.351}, "sites": [["Ca", "8c", 0.1071, 0.0276, 0], ["Ga", "4a", 0, 0, 0.4884], ["Ga", "4b", 0.25, 0.5706, 0.0354], ["O", "4b", 0.25, 0.6238, 0.3855], ["O", "8c", 0.0142, 0.7458, 0.2401], ["O", "8c", 0.1411, 0.0702, 0.4581]], "relaxed_in": "r²SCAN", "starting_structure": "a calculated one from the Materials Project"}, "ground_state": {"method": "r²SCAN", "program": "dft", "energy_above_hull_meV_per_atom": 9, "magnetic_order": "none"}, "notes_on_the_results": {"notes": ["Of the 9.90 that the ions add to the mean permittivity, 1.79 comes from the vibration at 198 cm⁻¹ (kinetic energy 35% Ga, 32% O and 32% Ca), 1.42 from that at 325 cm⁻¹ (75% O and 21% Ga) and 0.94 from that at 304 cm⁻¹ (75% O and 23% Ga). The lowest vibration that adds 0.1 or more is at 128 cm⁻¹ (50% Ga, 26% O and 24% Ca), and adds 0.92. The polar vibrations' mean frequency, weighted by what each adds and taken over inverse squares, is 228 cm⁻¹.", "The lowest optical vibration's kinetic energy is 61% O and 38% Ca, and the highest one's 97% O."]}, "run_times": {"this_property": ["r²SCAN DFPT Γ-point phonons, permittivity and Born charges with their ground state (18 atoms, 48 k-points, 576-point k-mesh for the field's response in a reduced basis): 16 min on 16 vCPUs (Intel Xeon)."]}}